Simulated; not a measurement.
{"formula": "Ba4InTaO8", "space_group": "Cmmm", "property": "lattice thermal conductivity", "of": {"temperature_K": 300}, "method": {"name": "the phonons' Boltzmann equation with three-phonon, four-phonon and isotope scattering, and wave-like tunnelling between branches, on forces from r²SCAN", "program": "The DFT code, phono3py 4.13 and FourPhonon 1.3, with our own scripts for the force constants", "known_error": "In our test of r²SCAN near 300 K on 44 crystals that are bonded in three dimensions, it lay typically 13% above single crystals' measured values and 50% above polycrystals', and one in ten was off by a factor of 2."}, "notes": ["The crystal is taken as perfectly ordered, and any mixing of its elements on one kind of site, as in a solid solution, would usually lower the conductivity, and greatly if their masses differ widely.", "The conductivity is a mean over directions, for the perfect lattice as it is at 0 K, whether or not that survives to this temperature.", "The force constants were fitted to the forces in 100 randomly displaced supercells, with Born charges found by perturbation theory with r²SCAN.", "The strongest bonds set the cubic forces' share, which says little of a loosely held atom.", "The carriers' medians are weighted by the heat that each mode carries, and that of the free path needn't be the product of the other two. These medians follow whichever modes still carry the heat, so more scattering can raise them.", "Branches are counted from the lowest at each wavevector.", "The phonons' mesh has 486 wavevectors, and a listed mode's share of the heat is that of all its equivalent wavevectors together. The modes nearest Γ also stand for the longer waves that the mesh misses, so their shares, and those of the lowest frequencies, depend on the mesh.", "Tunnelling between branches is in the conductivity, and is left out of the shares of the heat and of the medians.", "An element's sites are numbered in the order in which the structure lists them.", "Wavevectors q are in the reciprocal axes of the conventional cell. After ≡ comes the shortest equivalent one.", "The values leave out spin–orbit coupling.", "The remaining notes are on the crystal's structure and ground state.", "In a wide-gap oxide of Ti, V, Nb, Ta, Mo or W, the gap in r²SCAN is typically 0 to 15% below the measured edge of absorption, by our tests."], "structure": {"cell": {"a": 5.885, "b": 13.358, "c": 5.899}, "sites": [["Ba", "4i", 0, 0.3533, 0], ["Ba", "4j", 0, 0.1458, 0.5], ["In", "2a", 0, 0, 0], ["Ta", "2c", 0.5, 0, 0.5], ["O", "4i", 0, 0.1609, 0], ["O", "4j", 0, 0.3485, 0.5], ["O", "8o", 0.2612, 0, 0.2639]], "relaxed_in": "r²SCAN", "starting_structure": "a calculated one, made by putting other elements into a structure from the Materials Project or the Crystallography Open Database and relaxing it with the learned potential PET-OMat"}, "values": {"conductivity_W_per_m_K": 3.2, "conductivity_by_axis_W_per_m_K": {"a": 3.6, "b": 2.7, "c": 3.4}, "isotopically_pure_conductivity_W_per_m_K": 3.3, "conductivity_in_100_nm_grains_W_per_m_K": 2.4, "conductivity_by_axis_within_one_100_nm_grain_W_per_m_K": {"a": 2.7, "b": 2.0, "c": 2.6}, "frequency_below_which_heat_is_carried_in_100_nm_grains_cm-1": {"50%": 63, "90%": 317}, "percent_of_heat_by_the_lowest_three_branches_in_100_nm_grains": 53, "lattice_thermal_diffusivity_mm2_per_s": 1.5, "isochoric_heat_capacity_MJ_per_m3_K": 2.14, "heat_carriers": {"median_free_path_nm": 26, "median_speed_km_per_s": 2.5, "median_lifetime_ps": 10, "percent_of_heat_capacity_that_carries_half_the_heat": 0.81}, "frequency_below_which_heat_is_carried_cm-1": {"50%": 51, "90%": 255}, "percent_of_heat_by_frequency_cm-1": {"0 to 50": 47, "50 to 100": 24, "100 to 150": 10, "150 to 200": 6, "200 to 250": 3, "250 to 300": 2, "300 to 350": 3, "350 to 400": 2, "over 400": 4}, "percent_of_heat_by_branch": {"1": 23, "2": 22, "3": 21, "4": 1, "5": 0, "6": 1, "7 to 42": 33}, "modes_that_carry_the_most_heat": [{"branch": 3, "at": "q = (0, 0, 1/9)", "equivalent_wavevectors": 2, "frequency_cm-1": 32, "speed_km_per_s": 4.9, "lifetime_ps": 37, "percent_of_heat": 3.7}, {"branch": 3, "at": "q = (1/9, 0, 0)", "equivalent_wavevectors": 2, "frequency_cm-1": 32, "speed_km_per_s": 4.9, "lifetime_ps": 37, "percent_of_heat": 3.6}, {"branch": 3, "at": "q = (1/9, 0, 1/9)", "equivalent_wavevectors": 4, "frequency_cm-1": 45, "speed_km_per_s": 4.8, "lifetime_ps": 17, "percent_of_heat": 3.0}, {"branch": 3, "at": "q = (1/9, 1/3, 0)", "equivalent_wavevectors": 4, "frequency_cm-1": 52, "speed_km_per_s": 4.7, "lifetime_ps": 14, "percent_of_heat": 2.8}, {"branch": 3, "at": "q = (0, 1/3, 1/9)", "equivalent_wavevectors": 4, "frequency_cm-1": 51, "speed_km_per_s": 4.6, "lifetime_ps": 14, "percent_of_heat": 2.6}, {"branch": 2, "at": "q = (0, 1/3, 0)", "equivalent_wavevectors": 2, "frequency_cm-1": 21, "speed_km_per_s": 2.4, "lifetime_ps": 64, "percent_of_heat": 2.2}, {"branch": 1, "at": "q = (1/9, 0, 0)", "equivalent_wavevectors": 2, "frequency_cm-1": 16, "speed_km_per_s": 2.5, "lifetime_ps": 77, "percent_of_heat": 2.0}, {"branch": 1, "at": "q = (1/9, 1/3, 1/9)", "equivalent_wavevectors": 8, "frequency_cm-1": 32, "speed_km_per_s": 2.5, "lifetime_ps": 21, "percent_of_heat": 2.0}], "heat_capacity_weighted_anharmonic_linewidth_percent_of_frequency": 3.3, "cubic_forces_at_classical_thermal_displacements_percent_of_harmonic": 16, "four_phonon_percent_of_heat_carrying_phonons_scattering": 14, "tunnelling_percent_of_conductivity": 11}, "ground_state": {"method": "r²SCAN", "program": "dft", "energy_above_hull_meV_per_atom": 0, "magnetic_order": "none"}, "notes_on_the_results": {"notes": ["The conductivity would be 19% higher without four-phonon scattering, and 1% lower in the relaxation-time approximation.", "Our own correction for the longest sound waves, which phono3py's mesh samples poorly, gives 13% of the conductivity.", "The grains' walls are taken to scatter every phonon. The conductivity in grains includes 0.36 W/(m K) of tunnelling, which was calculated again with the walls' scattering added to the modes' widths. The values by axis within one grain include tunnelling.", "Tunnelling isn't calculated again for the mean values without four-phonon scattering and with one isotope of each element, but is held at 0.36 W/(m K).", "By the fitted force constants, the lowest optical mode at Γ is 64 cm⁻¹, moving the atoms mostly along c, with 64% of its kinetic energy on Ba (62% on Ba2) and 36% on O (19% on O1); and the lowest mode of the waves that double the cell, at the zone-boundary point q = (1, 0, 0) ≡ (0, 1, 0), is 48 cm⁻¹, moving the atoms mostly along a, with 50% of its kinetic energy on Ba (27% on Ba2 and 23% on Ba1), 23% on Ta, 14% on In and 12% on O. A mode can be low because its atoms are heavy, so these shares needn't show which atom is held most loosely.", "A separate calculation of its harmonic spectrum, by frozen waves, found no imaginary mode at its own wavevectors."]}, "run_times": {"this_property": ["Drawing of randomly displaced supercells: 1 s on 4 vCPUs (AMD EPYC).", "r²SCAN single point, 60 runs: from 9 s (56 atoms, 6 k-points) to 24 s (70 atoms, 2×2×2 k-mesh) on 16 vCPUs, summing to 13 min.", "r²SCAN single point, 44 runs: from 13 s (42 atoms, 4 k-points) to 30 s (42 atoms, 2×2×2 k-mesh) on 4 vCPUs (AMD EPYC), summing to 15 min.", "r²SCAN DFPT permittivity and Born charges with their ground state (14 atoms, 36 k-points, further k-points of its own for the field's response): 14 s on 16 vCPUs (AMD EPYC).", "phono3py and FourPhonon, phonon Boltzmann transport with three-phonon scattering and randomly sampled four-phonon processes, after a fit of force constants to given forces (14 atoms, 486 three-phonon q-points): 5.4 min on 16 vCPUs (AMD EPYC).", "Together these used 6.1 vCPU-hours."]}}